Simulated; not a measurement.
{"formula": "MgV3O6", "space_group": "P1", "property": "piezoelectric response", "method": {"name": "r²SCAN+U (U = 1 eV on V), from the Berry phases and stresses of strained cells, the Born charges and the vibrations at Γ, at 0 K, with those charges from Berry phases, and with the electronic permittivity in HSE06, in its magnetic order", "program": "dft", "known_error": "In our tests of r²SCAN on three crystals like wurtzite, d₃₃ was 2 to 20% from the measured one, and a soft crystal's coefficients, or those whose electrons' and atoms' parts largely cancel, can be much further off; none of those tests was on a magnet."}, "notes": ["Perturbation theory here doesn't take r²SCAN with spin, so the electronic permittivity, on which k² and g rest in part, is HSE06's. In our tests HSE06's electronic permittivity was 5% below the measured one in MnO, and 7 to 25% below PBEsol+U's in four oxides.", "The coefficients are the independent ones of one domain, in Voigt's notation, with x along a and y in the plane of a and b. e is for a held strain, and d for a free crystal. Both change sign in the inverted crystal.", "The remaining notes are on the crystal's structure and ground state.", "In our tests on oxides, the gap in r²SCAN with a U missed measured ones by 0.5 eV on average, and was about as often too wide as too narrow.", "r²SCAN+U can choose the wrong magnetic order, or give one to a crystal that really has none."], "caution": "Some of these results are doubtful; see the notes after them.", "structure": {"cell": {"a": 5.068, "b": 4.995, "c": 5.375, "alpha": 105.96, "beta": 104.71, "gamma": 111.2}, "sites": [["Mg", "1a", 0, 0, 0], ["V", "1a", 0.4508, 0.5509, 0.5042], ["V", "1a", 0.6522, 0.3981, 0.9883], ["V", "1a", 0.8286, 0.2012, 0.4721], ["O", "1a", 0.0233, 0.4011, 0.2527], ["O", "1a", 0.2758, 0.3349, 0.6969], ["O", "1a", 0.4467, 0.2172, 0.2246], ["O", "1a", 0.6277, 0.9773, 0.6977], ["O", "1a", 0.746, 0.8005, 0.222], ["O", "1a", 0.8384, 0.5692, 0.7342]], "relaxed_in": "r²SCAN+U (U = 1 eV on V)", "starting_structure": "a calculated one from the Materials Project"}, "values": {"largest_longitudinal_e_C_per_m2": 1.1, "largest_longitudinal_d_pC_per_N": 22.4, "largest_shear_d_pC_per_N": 26.8, "size_of_hydrostatic_d_pC_per_N": 16.2, "largest_longitudinal_g_mV_m_per_N": 177, "largest_thickness_coupling_k2_percent": 12.2, "largest_shear_thickness_coupling_k2_percent": 17.5, "largest_clamped_film_e31f_C_per_m2": 1.39, "largest_harvesting_figure_GPa": 16.5, "e_C_per_m2": {"e11": 0.07, "e12": -0.3, "e13": 0.02, "e14": 0.2, "e15": 0.1, "e16": -0.17, "e21": 0.22, "e22": -0.16, "e23": 0.21, "e24": 0.31, "e25": 0.12, "e26": -0.3, "e31": 0.28, "e32": 0.98, "e33": 0.66, "e34": 0.03, "e35": -0.52, "e36": 0.07}, "d_pC_per_N": {"d11": -0.7, "d12": -5.6, "d13": 0.2, "d14": 7.5, "d15": 4.9, "d16": -9.0, "d21": -0.8, "d22": -6.2, "d23": 0.6, "d24": 9.7, "d25": 5.8, "d26": -12.2, "d31": 1.6, "d32": 10.4, "d33": 1.5, "d34": -9.7, "d35": -13.2, "d36": 13.0}}, "ground_state": {"method": "r²SCAN+U", "program": "dft", "energy_above_hull_meV_per_atom": 95, "magnetic_order": "ferromagnetic"}, "notes_on_the_results": {"notes": ["Those differ slightly, which adds to the error of any difference between the runs, and can by itself fail a check.", "Elastic constants, with the atoms free and no field: C₁₁ = 233, C₁₂ = 71.8, C₁₃ = 94.2, C₂₂ = 189, C₂₃ = 86.4, C₃₃ = 284, C₄₄ = 74.4, C₅₅ = 78.4 and C₆₆ = 56.4 GPa, among others.", "The longitudinal e is largest in size along (x, y, z) = (−0.42, −0.65, 0.63), at +1.10 C/m². Of that, +0.05 comes from the electrons with the atoms held, and +1.05 from the atoms' shifts.", "A plate's most nearly longitudinal thickness vibration has a coupling k² of up to 12.2%, with the plate's normal along (x, y, z) = (−0.53, −0.74, 0.41). Along it, the static permittivity with the cell held is 11.4, and the stiffness against stretching is 73 GPa. A shear thickness vibration's k² is up to 17.5%, with the normal along (x, y, z) = (−0.13, −0.64, 0.76). Its motion is along (x, y, z) = (0.77, 0.63, 0.14), with an e of 0.83 C/m² in size and a stiffness at zero field of 31.1 GPa. The static permittivity along that normal is 11.7.", "In a film that its substrate holds in the plane, the transverse coefficient e₃₁,f, which is the charge on its faces for a stretch in the plane, is up to 1.39 C/m² in size, with the film's normal along (x, y, z) = (−0.52, −0.68, 0.53). With that normal, e₃₁,f is −1.39 C/m² for a stretch along (x, y, z) = (0.74, −0.04, 0.67), against −0.80 for one across that. Of the −1.39, −0.09 comes from the electrons with the atoms held, and −1.30 from the atoms' shifts. The harvesting figure e₃₁,f²/ε is up to 16.5 GPa, with the normal along (x, y, z) = (−0.50, −0.71, 0.50), where the film's relative permittivity is 13.2.", "In size, the largest longitudinal d is 22.4 pC/N, along (x, y, z) = (−0.48, −0.71, 0.52). The largest voltage coefficient g of a plate with electrodes on its faces, which is d over the free crystal's permittivity, both along its normal, is 177 mV m/N, along (x, y, z) = (−0.48, −0.74, 0.47). The largest shear coefficient of any cut is 26.8 pC/N in size, with the field along (x, y, z) = (−0.06, −0.48, 0.87), and the shear in a plane that contains the field. The hydrostatic coefficient, which is the polarisation that an equal pressure on all sides gives, is 16.2 pC/N in size.", "For comparison, the crystal was relaxed again and calculated wholly in PBEsol, with a U of 2.4 eV on V. Its volume there is 1.3% smaller. Its gap on the k-mesh is then 0.49 eV. That gives a largest longitudinal e of 1.51 C/m² and d of 53.1 pC/N. That relaxation, and any run in PBEsol with phonons or Berry phases, count in this record's times, but not in its values.", "The remaining notes are on the crystal's structure and ground state.", "Another structure of this formula, one from the Materials Project in space group P1 too but with its atoms arranged differently, lies 17 meV per atom below the crystal."]}, "run_times": {"this_property": ["r²SCAN+U finite-difference Γ-point phonons with their ground state (10 atoms, 360 k-points, spin-polarised): 52 min on 16 vCPUs (AMD EPYC).", "r²SCAN+U single point with Berry-phase polarisation, 70 runs (10 atoms, spin-polarised): from 71 s (448 k-points) to 2.8 min (9×9×9 k-mesh) on 16 vCPUs (AMD EPYC), summing to 2.1 h.", "HSE06 single point (10 atoms, 80 k-points, spin-polarised): 6.3 min on 16 vCPUs (AMD EPYC).", "HSE06 DFPT permittivity and Born charges with their ground state (10 atoms, 80 k-points, spin-polarised): 23 min on 32 vCPUs (AMD EPYC).", "r²SCAN+U single point with Berry-phase polarisation, 4 runs (10 atoms, 9×9×9 k-mesh, spin-polarised): 58 to 83 s each on 16 vCPUs (AMD EPYC), summing to 4.7 min.", "PBEsol+U single point (10 atoms, 96 k-points, spin-polarised): 10 s on 16 vCPUs (Intel Xeon).", "PBEsol+U single point, 5 runs (10 atoms, spin-polarised): from 5 s (48 k-points, light settings) to 46 s (392 k-points) on 4 vCPUs, summing to 1.8 min.", "PBEsol+U search for the lowest filling of the orbitals, 2 runs (10 atoms, 3×3×3 k-mesh, spin-polarised, light settings): 6 to 22 s each on 4 vCPUs (AMD EPYC 9R45).", "PBEsol+U relaxation (10 atoms, 180 k-points, spin-polarised, 9 steps): 39 s on 16 vCPUs (AMD EPYC).", "PBEsol+U single point with band energies (10 atoms, 392 k-points, bands at 586 k-points, spin-polarised): 2.8 min on 4 vCPUs (Intel Xeon 6975P-C).", "PBEsol+U single point with band energies (10 atoms, 392 k-points, bands at 22 k-points, spin-polarised): 21 s on 16 vCPUs (AMD EPYC).", "PBEsol+U DFPT Γ-point phonons, permittivity and Born charges with their ground state (10 atoms, 392 k-points, 8×8×8 k-mesh for the field's response in a reduced basis, 1,200-point k-mesh for the sum of the electric susceptibility, spin-polarised): 48 min on 16 vCPUs (AMD EPYC).", "PBEsol+U single point with Berry-phase polarisation, 13 runs (10 atoms, 9×9×9 k-mesh, spin-polarised): 37 to 52 s each on 16 vCPUs (AMD EPYC), summing to 9.2 min.", "Together these used 79 vCPU-hours."]}}